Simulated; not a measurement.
{"formula": "Y2AgAu6", "space_group": "C2/m", "property": "plasma frequency and Fermi velocity", "method": {"name": "r²SCAN", "program": "The DFT code and BoltzTraP2 26.3.1", "known_error": "In our tests on 28 metals, its plasma frequencies missed the measured ones by 13% in the median and were mostly too high, most of all in the magnets Fe and FeSn, at 1.7 and 2.6 times the measured."}, "notes": ["BoltzTraP2 interpolated the bands from 7572 irreducible k-points. The sums over the Fermi surface are at 300 K, without spin–orbit coupling. The plasma frequency is Drude's, unscreened. All electrons are taken to have one mean free path λ, which isn't calculated. Correlations that make electrons heavier are left out."], "structure": {"cell": {"a": 5.163, "b": 15.686, "c": 5.136, "beta": 119.8}, "sites": [["Y", "4g", 0, 0.158, 0], ["Ag", "2c", 0, 0, 0.5], ["Au", "4i", 0.3539, 0, 0.1811], ["Au", "8j", 0.1652, 0.3298, 0.3267]], "relaxed_in": "r²SCAN", "starting_structure": "a calculated one from the Alexandria database"}, "values": {"plasma_frequency_eV": 4.39, "rms_fermi_velocity_1e5_m_per_s": 5.72, "resistivity_times_mean_free_path_1e-16_ohm_m2": 16.3, "lowest_plasma_frequency_eV": 3.58, "highest_plasma_frequency_eV": 5.19, "resistivity_times_mean_free_path_along_best_axis_1e-16_ohm_m2": 12.1, "resistivity_times_mean_free_path_along_worst_axis_1e-16_ohm_m2": 23.1}, "ground_state": {"method": "r²SCAN", "program": "dft", "energy_above_hull_meV_per_atom": 99, "magnetic_order": "none"}, "notes_on_the_results": {"notes": ["The plasma frequency is 5.19 eV at 10° from the normal to the ab plane, 4.25 at 10° from a and 3.58 along b, with a root mean square of 4.39. On their own k-mesh, these sums have 0.45 states per eV and atom at the Fermi level.", "The resistivity times λ is 12.1 × 10⁻¹⁶ Ω m² at 15° from the normal to the ab plane, 17.0 at 15° from a and 23.1 along b, with a harmonic mean of 16.3."]}, "run_times": {"this_property": ["r²SCAN single point with band energies, 18 runs (9 atoms, 320 k-points): from 13 s (bands at 835 k-points) to 63 s (bands at 946 k-points) on 16 vCPUs, summing to 11 min.", "BoltzTraP2, band interpolation and Boltzmann transport, 4 runs (9 atoms, 5 bands): from 7 s (136 irreducible k-points) to 30 s (2,504 irreducible k-points) on 4 vCPUs (Intel Xeon), summing to 53 s.", "BoltzTraP2, band interpolation and Boltzmann transport (9 atoms, 5 bands, 7,572 irreducible k-points): 2.4 min on 32 vCPUs (AMD EPYC).", "Together these used 4.3 vCPU-hours."]}}